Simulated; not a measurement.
{"formula": "C24H12", "space_group": "P2_1/c", "property": "band gap", "method": {"name": "HSE06, without phonons or spin–orbit coupling, but for the values that name the coupling", "program": "dft", "known_error": ""}, "notes": ["Coordinates of k are in the reciprocal axes of the conventional cell."], "caution": "The crystal's structure or ground state is in some doubt; see the notes after the results.", "values": {"band_gap_eV": 2.97, "gap_type": "indirect", "valence_top_at": "zone-boundary point k = (0, 0.5, 0)", "conduction_bottom_at": "Γ", "least_direct_gap_eV": 3.12, "least_direct_gap_at": "zone-boundary point k = (0.5, 0.5, −0.5)", "band_gap_with_spin_orbit_eV": 2.97}, "measured": ["Measured on C24H12 (P21/c): optical gap 2.8 eV (film, 100 nm, electron energy-loss spectroscopy)."], "structure": {"cell": {"a": 9.894, "b": 4.621, "c": 15.777, "beta": 110.19}, "sites": [["C", "4e", 0.0201, 0.2083, 0.4395], ["C", "4e", 0.0401, 0.0818, 0.8795], ["C", "4e", 0.0825, 0.0436, 0.1857], ["C", "4e", 0.1212, 0.627, 0.0665], ["C", "4e", 0.1414, 0.0809, 0.5058], ["C", "4e", 0.1822, 0.0074, 0.8857], ["C", "4e", 0.2188, 0.5377, 0.6923], ["C", "4e", 0.2421, 0.7529, 0.1332], ["C", "4e", 0.2824, 0.161, 0.5113], ["C", "4e", 0.299, 0.1338, 0.9488], ["C", "4e", 0.3819, 0.6663, 0.138], ["C", "4e", 0.4016, 0.0337, 0.5792], ["H", "4e", 0.0666, 0.2058, 0.231], ["H", "4e", 0.1966, 0.6521, 0.339], ["H", "4e", 0.3114, 0.0608, 0.2428], ["H", "4e", 0.4069, 0.0777, 0.9517], ["H", "4e", 0.4737, 0.7661, 0.189], ["H", "4e", 0.5096, 0.0959, 0.5834]], "relaxed_in": "r²SCAN+rVV10", "starting_structure": "a measured one from the Crystallography Open Database"}, "ground_state": {"method": "r²SCAN+rVV10", "program": "dft", "energy_above_hull_meV_per_atom": 115, "band_gap_eV": 2.5, "magnetic_order": "none"}, "notes_on_the_results": {"notes": ["Spin–orbit coupling doesn't change the gap in r²SCAN on this structure, and so is taken not to change HSE06's.", "The remaining notes are on the crystal's structure and ground state.", "Its volume ends 5% smaller than in the measured structure from which it began. The calculation leaves out thermal and zero-point expansion.", "Learned potentials relaxed some other structures of this formula and put them higher, and DFT didn't calculate them, so one may still be lower."]}, "run_times": {"this_property": ["HSE06 single point with band energies (72 atoms, 18 k-points, bands at 8 k-points): 61 s on 32 vCPUs (Intel Xeon).", "r²SCAN single point, 2 runs (72 atoms): 17 s (18 k-points) and 25 s (60 k-points) on 16 vCPUs (Intel Xeon).", "r²SCAN single point with band energies, 4 runs (72 atoms, 18 k-points): from 7 s (bands at 10 k-points) to 36 s (bands at 45 k-points) on 16 vCPUs, summing to 77 s.", "r²SCAN+SOC single point with band energies (72 atoms, 18 k-points, with a search for the band edges over many further k-points): 54 s on 16 vCPUs (Intel Xeon).", "Together these used 79 vCPU-minutes.", "Of these, the runs added for a study of the band edges with spin–orbit coupling (methods run: r²SCAN, r²SCAN+SOC) used 46 vCPU-minutes.", "A calculation may also rest on runs that weren't added for it."]}}